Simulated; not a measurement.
{"formula": "HfCuGe2", "space_group": "P4/nmm", "property": "electron–phonon coupling and superconductivity", "method": {"name": "Harmonic phonons and their coupling to the electrons by linear response in PBEsol, with spin–orbit coupling, and then the isotropic Eliashberg equations, with an assumed μ* of 0.13, the conventional value (arXiv:cond-mat/9604124), which we take at the phonons' root mean square energy", "program": "dft", "known_error": "In our tests on 11 heavy superconductors it gave 0.4 to 3.4 times the measured transition temperatures, and typically 0.8 times."}, "notes": ["The mesh of phonons stands for a supercell 11 Å wide. The electrons' smearing of 0.4 eV, with which the phonons were calculated, can hide a weak charge-density wave. For the sums over the Fermi surface, the phonons and their coupling were interpolated onto a much denser mesh.", "With an eighth of the points on the mesh for the Fermi surface, λ comes out within 1%, and the transition within 0.1 K. The full mesh's density of states is within 3% of the converged one. The phonons' own mesh wasn't refined. At q = (0.5, 0, 0), q = (0.5, 0, 0.5), q = (0.5, 0.5, 0) and q = (0.5, 0.5, 0.5) in the reciprocal axes of the cell that is given, where a distortion would double the primitive cell, the phonons are merely interpolated, so an instability there could be missed.", "Our own script gets the gap at 0 K, which is Δ and not 2Δ, from the isotropic transition by Mitrović's fit, the coherence length from that gap, and the penetration depth from λ and the plasma energy, as means over directions for a crystal without defects.", "It's in PBEsol since we don't run r²SCAN's linear response with spin–orbit coupling."], "caution": "Some of these results are doubtful; see the notes after them.", "values": {"electron_phonon_coupling_lambda": 0.42, "lambda_by_the_element_that_moves": {"Hf": 0.12, "Cu": 0.09, "Ge": 0.21}, "three_lowest_branches_share_of_lambda_percent": 16, "most_strongly_coupled_share_of_the_zone_that_gives_half_of_lambda_percent": 43, "superconducting_temperature_K": 0.42, "superconducting_temperature_at_other_mu_star_K": {"0.10": 0.93, "0.16": 0.15}, "superconducting_temperature_anisotropic_K": 0.49, "superconducting_temperature_by_mcmillans_formula_K": 0.48, "superconducting_temperature_by_allen_and_dynes_formula_K": 0.48, "superconducting_gap_meV": 0.064, "london_penetration_depth_nm": 50, "coherence_length_nm": 1300, "sommerfeld_coefficient_with_phonon_enhancement_mJ_per_K2_per_mol_of_formula_units": 5.5, "states_of_both_spins_at_fermi_level_per_eV_per_atom": 0.41, "plasma_energy_eV": 4.7, "root_mean_square_fermi_speed_1e6_m_per_s": 0.57, "coupling_weighted_logarithmic_mean_phonon_energy_meV": 17, "coupling_weighted_root_mean_square_phonon_energy_meV": 19, "lambda_times_mean_square_phonon_energy_meV2": 150, "phonon_energy_below_which_half_of_lambda_lies_meV": 17, "highest_phonon_energy_meV": 32}, "structure": {"origin_choice": 2, "cell": {"a": 3.766, "c": 9.101}, "sites": [["Hf", "2c", 0.25, 0.25, 0.2627], ["Cu", "2a", 0.75, 0.25, 0], ["Ge", "2b", 0.75, 0.25, 0.5], ["Ge", "2c", 0.25, 0.25, 0.8258]], "relaxed_in": "r²SCAN", "starting_structure": "a calculated one from the Materials Project"}, "measured": ["The measured superconducting critical temperature is 0.6 K (Schoop et al., Europhysics Letters (EPL), 2013)."], "ground_state": {"method": "r²SCAN", "program": "dft", "energy_above_hull_meV_per_atom": 0, "magnetic_order": "none"}, "notes_on_the_results": {"notes": ["The values aren't for the structure given, but for the one to which it relaxes again in PBEsol without spin–orbit coupling, where its volume is 2.0% smaller.", "The density of states is averaged over much less than 0.1 eV, and a mean over that range differs from it.", "The anisotropic transition temperature is from equations that let the gap vary over the Fermi surface, and follow the density of states away from the Fermi level. At a quarter of that temperature, the middle 90% of the states at the Fermi level have gaps of 0.056 to 0.093 meV, a spread of 52% of their mean. With a transition under 1 K, that spread is unsure, and isn't among the values."]}, "run_times": {"this_property": ["PBEsol single point, 2 runs (8 atoms): 5 s (72 k-points) and 13 s (726 k-points) on 4 vCPUs (AMD EPYC).", "PBEsol relaxation (8 atoms, 294 k-points, 6 steps): 13 s on 4 vCPUs (AMD EPYC).", "PBEsol+SOC DFPT electron–phonon coupling with its ground state, Boltzmann resistivity and Eliashberg equations (8 atoms, 486 k-points, 18-point q-mesh, 9,216-point fine k- and q-mesh): 84 min on 60 vCPUs (AMD EPYC).", "Together these used 84 vCPU-hours."]}}